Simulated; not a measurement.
{"formula": "NaAg2Be2F7", "space_group": "R32", "property": "orbital make-up of the electronic states", "method": {"name": "r²SCAN, with Löwdin's projections of the states", "program": "our DFT code", "known_error": "In our tests on 61 crystals, our DFT code and VASP agreed within 0.05 eV on a centre and 1 point on a share nine times in ten, but another choice of orbitals often changes a share by 10 to 60% of itself, and typically moves a centre by 0.1 eV, or by 0.3 for an early metal's d and 0.7 for a metal's p."}, "notes": ["Our DFT code projects the states on free atoms' orbitals, made orthogonal by Löwdin's method, and our own script averages over energy, so counts and shares are approximate.", "A shell's centre is the mean energy of the middle 80% of its filled states, over all its element's atoms, and its marks are the means around their 10% and 90% points. Its count includes its share of the bonds, so a formally empty shell has one too.", "What a shell has below the lowest energy that is counted, as in the 2s bands of N, O and F, is left out, so its count can be short.", "Energies are from the valence-band top, and states are counted down to −12 eV. A shell may have gaps between its marks, so its centre is a mean and needn't be a level. Weight in a distant band can pull a mark far out, and the centre too.", "The shares of the highest filled and the lowest empty state are means over any states that are degenerate with them. Those within 0.3 eV can differ, since a flatter band nearby can outweigh that state.", "The remaining notes are on the crystal's structure and ground state.", "r²SCAN puts Cu's and Ag's filled d levels too high, so such a compound's gap is typically 1 to 2 eV too narrow, and can close."], "caution": "Some of these results are doubtful; see the notes after them.", "structure": {"cell": {"a": 4.993, "c": 20.612}, "sites": [["Na", "3a", 0, 0, 0], ["Ag", "6c", 0, 0, 0.1771], ["Be", "6c", 0, 0, 0.4224], ["F", "3b", 0, 0, 0.5], ["F", "18f", 0.0152, 0.3077, 0.5922]], "relaxed_in": "r²SCAN", "starting_structure": "a calculated one from the Alexandria database"}, "values": {"filled_shells": {"Ag 4d": {"electrons_per_atom": 9.9, "centre_eV": -0.8, "lower_mark_eV": -2.6, "upper_mark_eV": -0.1}, "F 2p": {"electrons_per_atom": 5.7, "centre_eV": -2.88, "lower_mark_eV": -4.8, "upper_mark_eV": -1.3}}, "shares_within_0.3_eV_of_the_valence_band_top_percent": {"Ag 4d": 81, "F 2p": 19, "the rest": 1}, "shares_within_0.3_eV_of_the_conduction_band_bottom_percent": {"F 2p": 12, "Ag 4d": 5, "the rest": 84}, "shares_of_the_highest_filled_state_percent": {"Ag 4d": 77, "F 2p": 22, "the rest": 1}, "shares_of_the_lowest_empty_state_percent": {"F 2p": 9, "Ag 4d": 5, "the rest": 86}}, "ground_state": {"method": "r²SCAN", "program": "our DFT code", "energy_above_hull_meV_per_atom": 44, "magnetic_order": "none"}, "notes_on_the_results": {"notes": ["The rest of the states lies in shells that aren't named, such as most elements' outer s, or in no orbital, as between the atoms. At the conduction-band bottom it is so large that the named shells are a poor description. Most metals' empty p shells aren't projected on, so their neighbours' counts and shares take in part of that weight."]}, "run_times": {"this_property": ["Our DFT code, r²SCAN single point with density of states (12 atoms, 6×6×6 k-mesh, 13×13×13 k-mesh for the density of states): 13 s on 16 vCPUs (AMD EPYC)."]}}